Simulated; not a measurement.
{"material": "amorphous As₅₀Sb₁₀Sn₁₀Te₃₀", "nominal_atomic_percent": {"As": 50.0, "Sb": 10.0, "Sn": 10.0, "Te": 30.0}, "how_its_cells_were_made": "A learned potential (a NEP) cooled 6 melts of about 100 atoms (starting temperature 1200 K) at 0.7 K/ps, under 0.3 GPa, and another, PET-MAD, annealed them. VASP, in r²SCAN+rVV10 without spin, then relaxed each glass's atoms and volume at 0 K. The melts were cooled under a load, which was chosen to bring six trial glasses near their measured densities. So fast a quench leaves more disorder than a real glass has, and the composition may really crystallise or unmix.", "cell": "Number 4 of 6. One cell's values scatter about the glass's.", "atoms_in_the_cell": {"As": 50, "Sb": 10, "Sn": 10, "Te": 30}, "structure": {"method": "A learned potential's quench, last relaxed in r²SCAN+rVV10 by our DFT code.", "cubic_cell_side_angstrom": 14.417, "positions_angstrom": {"As": [[5.49, 11.97, 4.44], [1.8, 4.48, 13.26], [5.29, 10.04, 0.97], [8.0, 6.13, 4.16], [5.44, 12.05, 9.28], [0.25, 6.37, 12.87], [9.02, 4.07, 7.42], [4.09, 2.23, 14.11], [11.49, 11.36, 11.37], [6.58, 9.87, 5.15], [13.39, 2.4, 0.54], [5.66, 4.26, 9.24], [0.67, 0.87, 13.91], [1.07, 8.3, 14.23], [3.05, 2.22, 1.96], [7.4, 8.85, 1.51], [3.61, 3.65, 8.06], [1.56, 0.22, 1.74], [13.31, 8.14, 1.0], [5.37, 4.19, 0.59], [0.59, 4.21, 1.06], [6.16, 12.06, 2.05], [7.22, 0.54, 8.46], [4.36, 13.55, 1.28], [6.68, 2.24, 10.21], [4.45, 1.69, 6.87], [9.68, 7.96, 4.2], [10.87, 0.69, 9.44], [13.85, 13.97, 10.62], [6.68, 4.88, 7.07], [13.12, 5.71, 0.45], [6.96, 4.04, 13.06], [12.52, 13.42, 8.56], [8.95, 13.56, 9.63], [13.88, 11.82, 11.77], [6.73, 1.64, 2.08], [8.37, 9.95, 3.5], [3.59, 9.3, 2.6], [11.88, 0.67, 11.72], [7.62, 6.43, 13.11], [3.8, 5.85, 13.93], [4.67, 0.77, 3.15], [11.4, 11.22, 8.92], [8.26, 14.21, 2.75], [7.15, 13.76, 4.99], [6.34, 6.89, 2.54], [5.02, 8.14, 4.23], [8.35, 1.83, 6.68], [5.88, 3.15, 5.36], [5.89, 0.57, 14.41]], "Sb": [[2.51, 12.67, 5.88], [4.85, 7.21, 11.2], [10.62, 0.49, 6.2], [2.54, 6.98, 1.63], [9.1, 3.4, 10.03], [9.31, 4.52, 2.35], [5.47, 11.66, 11.94], [12.33, 7.67, 6.92], [3.52, 10.08, 8.95], [13.35, 13.14, 14.09]], "Sn": [[3.77, 6.41, 6.5], [13.78, 11.15, 3.07], [14.33, 3.75, 4.39], [8.41, 11.71, 13.96], [0.21, 4.73, 8.33], [14.34, 8.3, 10.75], [0.29, 1.05, 7.82], [11.07, 4.9, 12.88], [3.95, 0.08, 9.93], [7.87, 10.61, 9.05]], "Te": [[12.49, 6.32, 9.46], [2.46, 6.5, 9.85], [11.43, 8.81, 11.93], [0.87, 6.38, 6.09], [11.06, 10.6, 0.25], [3.07, 13.46, 12.39], [7.98, 13.99, 12.0], [0.94, 11.46, 0.82], [9.56, 8.35, 6.82], [7.89, 9.75, 11.9], [13.09, 2.98, 11.56], [9.62, 6.72, 0.46], [5.86, 8.36, 8.68], [3.52, 9.51, 12.17], [11.9, 5.18, 3.26], [14.17, 12.81, 5.26], [11.2, 12.03, 2.7], [2.01, 2.51, 9.84], [1.84, 12.88, 8.66], [10.15, 1.52, 3.57], [12.71, 3.16, 6.76], [2.77, 9.83, 6.15], [8.83, 6.19, 10.75], [4.04, 4.62, 4.21], [13.7, 1.05, 2.86], [9.19, 2.78, 13.74], [14.04, 8.4, 3.54], [13.57, 10.01, 8.02], [9.15, 12.46, 6.08], [2.16, 1.52, 5.57]]}}, "density": {"method": "The volume that VASP's r²SCAN+rVV10 gave after the learned potential's quench.", "known_error": "It was about 4% under the measured density in 32 chalcogenide glasses and films.", "g_per_cm3": 5.53}, "thermal_conductivity": {"method": "Calculated by the harmonic theory of Allen and Feldman, in r²SCAN+rVV10 without spin, by our plane-wave PAW DFT code. That relaxed the cell's atoms again at its volume, to 0.003 eV/Å, and found its force constants by perturbation theory, at 300 eV and Γ. They were interpolated to 4×4×4 wavevectors. The long-ranged forces of the Born charges are left out in this cell, where the filled and empty levels at that k-point, which may be a defect's, lie within 0.5 eV, and the levels there are smeared by 0.05 eV. A mode's diffusivity sums its couplings to the others by the heat flux, and we gave that sum's delta function a Gaussian's standard deviation of 0.36 meV, which is four spacings of the lower half of the modes. The modes have Bose–Einstein statistics, and the structure is frozen at every temperature. Anharmonicity, the long free paths of sound waves, any electrons' heat and a film's interfaces are left out.", "known_error": "It usually reads low, and it failed its check on changes. For about 35 chalcogenide glasses and films at room temperature, it gave a median of about 0.75 of the measured value, and 0.6 to 1.15 for eight in ten. Most bulk selenides read about 0.7, as did Ge₂Sb₂Te₅, the best-measured film, while one laboratory's films and two Te-rich glasses mostly read high. It followed the changes among bulk Ge–Ga–Se glasses, but among like tellurides it did worse than assuming none. Other temperatures are unchecked, and many such glasses soften or crystallise below 600 K.", "at_300_k_w_per_m_k": 0.145, "along_x_y_and_z_at_300_k_w_per_m_k": [0.145, 0.162, 0.129], "by_temperature_w_per_m_k": {"100 K": 0.136, "150 K": 0.142, "200 K": 0.144, "250 K": 0.145, "300 K": 0.145, "400 K": 0.146, "500 K": 0.146, "600 K": 0.146}}, "run_times": ["r²SCAN+rVV10 relaxation, perturbation theory and Allen–Feldman sums in our DFT code (100 atoms): 1,041 s on 16 vCPUs (AMD EPYC)."]}